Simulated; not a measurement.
{"formula": "AgBiBr4", "space_group": "P2/m", "property": "effective masses", "method": {"name": "r²SCAN+rVV10 without spin–orbit coupling or phonons, as the bare bands' conductivity masses, averaged over each edge's carriers at 300 K", "program": "The DFT code and BoltzTraP2 26.3.1", "known_error": "Without spin–orbit coupling, masses in compounds of Tl, Pb, Bi, Po or At can be far off, and in our tests on two lead chalcogenides were about four times the measured ones or more."}, "notes": ["The layers lie in the bc plane.", "A carrier's mass is the harmonic mean over directions.", "The distance to the next band is the least at one k-point, among the states within 0.1 eV of the edge.", "Spin–orbit coupling on its heavy atoms can change the masses markedly.", "Coordinates of k are in the reciprocal axes of the conventional cell.", "The remaining notes are on the crystal's structure and ground state.", "r²SCAN+rVV10 puts Cu's and Ag's filled d levels too high, so such a compound's gap is typically 1 to 2 eV too narrow, and can close.", "With spin–orbit coupling a gap in r²SCAN+rVV10 is usually too narrow, so it needn't be nearer the real one than the gap without."], "structure": {"cell": {"a": 6.743, "b": 4.128, "c": 7.175, "beta": 111.14}, "sites": [["Ag", "1a", 0, 0, 0], ["Bi", "1f", 0, 0.5, 0.5], ["Br", "2m", 0.2732, 0, 0.7449], ["Br", "2n", 0.2419, 0.5, 0.2474]], "relaxed_in": "r²SCAN+rVV10", "starting_structure": "a calculated one from the Alexandria database"}, "values": {"electron_mass_mₑ": 0.53, "electron_masses_by_direction_mₑ": {"along b": 0.26, "at 6° from the normal to the bc plane": 0.77, "at 6° from c": 1.9}, "electron_mass_within_layers_mₑ": 0.45, "electron_density_of_states_mass_mₑ": 0.69, "effective_density_of_conduction_states_at_300_K_per_cm3": 1.5e+19, "conduction_bottom_at": "zone-boundary point k = (0, 0, 0.5)", "distance_to_the_next_conduction_band_eV": 1.04, "hole_mass_mₑ": 2.0, "hole_masses_by_direction_mₑ": {"along b": 1.2, "along [101]": 1.7, "at 3° from [10−1]": 18}, "hole_mass_within_layers_mₑ": 1.9, "hole_density_of_states_mass_mₑ": 4.4, "effective_density_of_valence_states_at_300_K_per_cm3": 2.3e+20, "valence_top_at": "zone-boundary point k = (0.5, 0.5, −0.5)", "distance_to_the_next_valence_band_eV": 0.39}, "ground_state": {"method": "r²SCAN+rVV10", "program": "dft", "energy_above_hull_meV_per_atom": 16, "magnetic_order": "none"}, "run_times": {"this_property": ["r²SCAN+rVV10 single point with band energies (6 atoms, 54 k-points, bands at 84 k-points): 12 s on 4 vCPUs (Intel Xeon).", "r²SCAN+rVV10 single point with band energies, 4 runs (6 atoms, 54 k-points): from 8 s (bands at 275 k-points) to 14 s (bands at 320 k-points) on 16 vCPUs (Intel Xeon), summing to 47 s.", "BoltzTraP2, band interpolation and Boltzmann transport (6 atoms, 3 bands, 577 irreducible k-points): 5 s on 4 vCPUs (AMD EPYC).", "Together these used 14 vCPU-minutes."]}}